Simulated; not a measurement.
{"formula": "RbSrPSe4", "space_group": "P2_1/m", "property": "band gap", "method": {"name": "HSE06, without phonons or spin–orbit coupling, but for the values that name the coupling", "program": "dft", "known_error": "In our tests on 150 semiconductors to which it gave 1 to 4 eV, HSE06 missed the measured gap by 0.3 eV on average, and was up to about 1 eV too narrow in ionic ones."}, "notes": ["Coordinates of k are in the reciprocal axes of the conventional cell."], "values": {"band_gap_eV": 2.52, "gap_type": "direct", "valence_top_at": "zone-boundary point k = (0.5, 0, 0)", "conduction_bottom_at": "zone-boundary point k = (0.5, 0, 0)", "least_direct_gap_eV": 2.52, "band_gap_with_spin_orbit_eV": 2.51}, "structure": {"cell": {"a": 6.864, "b": 7.012, "c": 9.261, "beta": 108.25}, "sites": [["Rb", "2e", 0.2167, 0.25, 0.4272], ["Sr", "2e", 0.2689, 0.25, 0.9528], ["P", "2e", 0.6949, 0.25, 0.8063], ["Se", "2e", 0.8705, 0.25, 0.0517], ["Se", "2e", 0.892, 0.25, 0.6598], ["Se", "4f", 0.4914, -0.0012, 0.7609]], "relaxed_in": "r²SCAN+rVV10", "starting_structure": "a calculated one from the Alexandria database"}, "ground_state": {"method": "r²SCAN+rVV10", "program": "dft", "energy_above_hull_meV_per_atom": 0, "band_gap_eV": 1.9, "magnetic_order": "none"}, "notes_on_the_results": {"notes": ["The gap with spin–orbit coupling is HSE06's, less the 0.01 eV that the coupling takes from the gap in r²SCAN on this structure."]}, "run_times": {"this_property": ["HSE06 single point with band energies (14 atoms, 24 k-points, bands at 3 k-points): 22 s on 16 vCPUs (Intel Xeon).", "r²SCAN single point (14 atoms, 24 k-points): 16 s on 4 vCPUs (Intel Xeon).", "r²SCAN single point (14 atoms, 96 k-points): 6 s on 16 vCPUs (AMD EPYC).", "r²SCAN single point with band energies (14 atoms, 24 k-points, bands at 76 k-points): 8 s on 16 vCPUs (AMD EPYC).", "r²SCAN single point with band energies (14 atoms, 24 k-points, bands at 19 k-points): 26 s on 4 vCPUs (Intel Xeon).", "r²SCAN+SOC single point with band energies (14 atoms, 24 k-points, with a search for the band edges over many further k-points): 18 s on 16 vCPUs (Intel Xeon).", "Together these used 17 vCPU-minutes.", "Of these, the runs added for a study of the band edges with spin–orbit coupling (methods run: r²SCAN, r²SCAN+SOC) used 11 vCPU-minutes.", "A calculation may also rest on runs that weren't added for it."]}}